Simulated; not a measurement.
{"conductor": "IrAl (CsCl type)", "space_group": "Pm-3m (221)", "shape": "a free-standing (110) film", "atoms_in_the_bare_cut's_repeat": "Al5Ir5", "cover_on_the_upper_face": "N", "nominal_thickness_nm_at_r²SCAN's_lattice": 1.06, "series": ["The (110) films of IrAl (CsCl type), with N on the upper face", "Covers on the 1.06 nm (110) film of IrAl (CsCl type)"], "about": "The ballistic conductance counts the channels that are open along the current, with the atoms at rest. It's the most that this perfect periodic structure could pass, with ideal contacts, and isn't a resistivity: a real line conducts far less once it's longer than a mean free path, and roughness can scatter its surface's states most.", "method": "Plane-wave PAW DFT in VASP, in r²SCAN, PBEsol, RPBE and PBEsol+SOC, at 450 eV, with the datasets N, Al and Ir, about 13 Å of vacuum and no dipole correction. The structure is r²SCAN's, and in PBEsol and RPBE it's scaled evenly to that method's own bulk volume, without being relaxed again. PBEsol+SOC adds spin–orbit coupling to PBEsol's converged potential, without further self-consistency. The self-consistent run, which gives the work function, has a Gaussian smearing of 0.06 eV, and k-points that span 60 Å or more. In its fixed potential we took the bands and their slopes at 528 k-points in r²SCAN, on a mesh that is 2 times as fine near the Fermi level. Our own script then continued each level linearly across its cell of that mesh, found the chemical potential at 300 K, and averaged the number of open channels over the electrons' energies. The bulk's values are calculated likewise, along the same direction. The nominal thickness is that of a layer that holds the conductor's atoms at the bulk's mean volume for an atom. The adsorption energy is over the bare film and half of a molecule of N2, at 0 K and with no zero-point energy, so a negative one binds. 1 fΩ m² is 10⁻¹⁵ Ω m², and one quantum is 77.5 µS.", "structure_found_by": "It's a flat cut through the crystal. It keeps r²SCAN's bulk lattice along its plane, in the shortest repeat. PBEsol relaxed all its atoms, both as cut and from a shaken start with no symmetry. The shaken one ended no lower, to within 5 meV, so r²SCAN then relaxed the other. Longer repeats and other packings weren't searched, so it needn't be the lowest form, and a real film might reconstruct or break up. One N atom in each repeat was then set on the upper face at 6 places in turn, and the whole film was shaken and relaxed in PBEsol. Those ended up to 1.79 eV apart, and r²SCAN relaxed the lowest, in any symmetry that it nearly had and that cost it no energy. Other coverages, other orders and starts beneath the face weren't tried. The cover has one atom in each repeat of the bare film, or 7.9 per nm². It's perfectly ordered, so it changes the bands but scatters nothing. Its atoms lie 3.0 Å apart, in rows that are 4.2 Å apart and run at 0° to [001] and 90° to [1-10]. r²SCAN's relaxation has 0.1 eV of smearing, and k-points that span 40 Å or more. With those it also tried a start with parallel moments and one with mixed signs. No moment of 0.1 μB stayed that lowers the cell by 3 meV, so the final runs start with no spin.", "tests": "Our sums gave free electrons' exact conductance within 1% in one, two and three dimensions, but they can miscount at a node or a small gap, usually upwards, unless the mesh there is very fine. Several metals' bulk conductances are within about 1% of those that a second code, our DFT code, gave by another method, and CoSi's and CuAl2's within 3%. A finer mesh moved most tested bulks' by at most about 1%. In seven films, of Cu, Ru, Mo, NiAl, MoP, CoSi and NbAs, a cutoff of 600 eV, 5 Å more vacuum, denser k-points or a finer mesh for the bands moved r²SCAN's conductance by at most 1.1%, its excess energy by 0.4% and its work function by 0.03 eV (0.7%). ", "lab_check": "The conductance hasn't been checked against measurements. The work functions missed our check, on 24 clean faces of ten elements, in films of 1.5 nm or more, against Derry, Kern and Worth's recommended values (as arXiv:1902.07811 quotes them). On average r²SCAN's were 0.28 eV (5.9%) off, PBEsol's 0.20 eV (4.2%) and RPBE's 0.41 eV (8.7%), mostly too low, where our mark was 5%. Their changes between faces were 38 to 43% off, against a mark of 35%, though about 89% had the right sign.", "results": {"r²SCAN": {"ballistic_conductance_along": {"[001]": {"in_quanta_of_2e2_over_h_per_nm_of_width": 8.75, "per_area_of_the_cross_section_per_fOhm_m2": 0.641, "the_bulk's_per_fOhm_m2": 0.322, "over_the_bulk's": 1.99, "over_the_bare_film's": 0.81, "quanta_with_the_chemical_potential_shifted_by_eV": {"-0.2": 10.5, "-0.1": 9.68, "+0.1": 8.48, "+0.2": 8.33}, "conductivity_over_the_bulk's_if_all_states_had_one_lifetime": 2.04}, "[1-10]": {"in_quanta_of_2e2_over_h_per_nm_of_width": 5.66, "per_area_of_the_cross_section_per_fOhm_m2": 0.414, "the_bulk's_per_fOhm_m2": 0.306, "over_the_bulk's": 1.35, "over_the_bare_film's": 0.784, "quanta_with_the_chemical_potential_shifted_by_eV": {"-0.2": 7.27, "-0.1": 6.52, "+0.1": 5.01, "+0.2": 4.58}, "conductivity_over_the_bulk's_if_all_states_had_one_lifetime": 1.04}}, "density_of_states_at_the_chemical_potential_per_eV_and_atom_of_the_conductor": 0.277, "the_bulk's_density_of_states": 0.181, "mean_of_the_two_faces'_work_functions_eV": 5.53, "adsorption_energy_eV_per_atom": 0.58}, "PBEsol": {"lengths_scaled_by": 0.9989, "ballistic_conductance_along": {"[001]": {"in_quanta_of_2e2_over_h_per_nm_of_width": 9.29, "per_area_of_the_cross_section_per_fOhm_m2": 0.681, "the_bulk's_per_fOhm_m2": 0.343, "over_the_bulk's": 1.99, "over_the_bare_film's": 0.849, "quanta_with_the_chemical_potential_shifted_by_eV": {"-0.2": 11.1, "-0.1": 10.4, "+0.1": 8.62, "+0.2": 8.54}, "conductivity_over_the_bulk's_if_all_states_had_one_lifetime": 1.9}, "[1-10]": {"in_quanta_of_2e2_over_h_per_nm_of_width": 5.85, "per_area_of_the_cross_section_per_fOhm_m2": 0.428, "the_bulk's_per_fOhm_m2": 0.321, "over_the_bulk's": 1.34, "over_the_bare_film's": 0.782, "quanta_with_the_chemical_potential_shifted_by_eV": {"-0.2": 7.38, "-0.1": 6.85, "+0.1": 5.13, "+0.2": 4.75}, "conductivity_over_the_bulk's_if_all_states_had_one_lifetime": 0.943}}, "density_of_states_at_the_chemical_potential_per_eV_and_atom_of_the_conductor": 0.358, "the_bulk's_density_of_states": 0.194, "mean_of_the_two_faces'_work_functions_eV": 5.51, "adsorption_energy_eV_per_atom": 0.51}, "RPBE": {"lengths_scaled_by": 1.0122, "ballistic_conductance_along": {"[001]": {"in_quanta_of_2e2_over_h_per_nm_of_width": 8.54, "per_area_of_the_cross_section_per_fOhm_m2": 0.617, "the_bulk's_per_fOhm_m2": 0.345, "over_the_bulk's": 1.79, "over_the_bare_film's": 0.795, "quanta_with_the_chemical_potential_shifted_by_eV": {"-0.2": 10.7, "-0.1": 9.47, "+0.1": 8.48, "+0.2": 8.55}, "conductivity_over_the_bulk's_if_all_states_had_one_lifetime": 1.63}, "[1-10]": {"in_quanta_of_2e2_over_h_per_nm_of_width": 5.6, "per_area_of_the_cross_section_per_fOhm_m2": 0.405, "the_bulk's_per_fOhm_m2": 0.321, "over_the_bulk's": 1.26, "over_the_bare_film's": 0.767, "quanta_with_the_chemical_potential_shifted_by_eV": {"-0.2": 7.36, "-0.1": 6.69, "+0.1": 5.01, "+0.2": 4.51}, "conductivity_over_the_bulk's_if_all_states_had_one_lifetime": 0.898}}, "density_of_states_at_the_chemical_potential_per_eV_and_atom_of_the_conductor": 0.343, "the_bulk's_density_of_states": 0.21, "mean_of_the_two_faces'_work_functions_eV": 5.31, "adsorption_energy_eV_per_atom": 0.86}, "PBEsol+SOC": {"lengths_scaled_by": 0.9989, "ballistic_conductance_along": {"[001]": {"in_quanta_of_2e2_over_h_per_nm_of_width": 9.12, "per_area_of_the_cross_section_per_fOhm_m2": 0.668, "the_bulk's_per_fOhm_m2": 0.326, "over_the_bulk's": 2.05, "over_the_bare_film's": 0.896, "quanta_with_the_chemical_potential_shifted_by_eV": {"-0.2": 10.6, "-0.1": 9.97, "+0.1": 8.45, "+0.2": 8.33}, "conductivity_over_the_bulk's_if_all_states_had_one_lifetime": 1.9}, "[1-10]": {"in_quanta_of_2e2_over_h_per_nm_of_width": 6.04, "per_area_of_the_cross_section_per_fOhm_m2": 0.442, "the_bulk's_per_fOhm_m2": 0.307, "over_the_bulk's": 1.44, "over_the_bare_film's": 1.16, "quanta_with_the_chemical_potential_shifted_by_eV": {"-0.2": 6.9, "-0.1": 6.62, "+0.1": 5.08, "+0.2": 4.47}, "conductivity_over_the_bulk's_if_all_states_had_one_lifetime": 1.03}}, "density_of_states_at_the_chemical_potential_per_eV_and_atom_of_the_conductor": 0.397, "the_bulk's_density_of_states": 0.198}}, "agreement_on_the_conductance_per_area": {"[001]": {"range_across_methods_as_percent_of_their_mean": 10, "it_is": "above the bulk's in every method"}, "[1-10]": {"range_across_methods_as_percent_of_their_mean": 9, "it_is": "above the bulk's in every method"}}, "inside_the_film": {"about": "In r²SCAN. The shares of the conductance along [001] weigh each state by its projections on the atoms' spheres, which favour d orbitals.", "layers": 5, "spacings_of_the_top_layers_in_the_bulk_and_here_A": [[2.117, 2.266], [2.117, 2.089], [2.117, 2.117]], "the_cover": {"atoms_per_nm2": 7.9, "height_over_the_conductor's_highest_atom_A": 0.73, "bonds_within_1.25_times_its_shortest_A": {"Al": [1.83, 1.83], "Ir": [1.97]}, "percent_of_the_conductance": 8.0}, "percent_of_the_conductance_by_layer_from_the_top": [["AlIr", 26.7], ["AlIr", 12.2], ["AlIr", 10.3], ["AlIr", 16.0], ["AlIr", 26.8]]}, "structure_in_r²SCAN": {"repeat_A": [[2.994, 0.0, 0.0], [0.0, 4.2342, 0.0]], "currents'_directions": {"[001]": [1.0, 0.0, 0.0], "[1-10]": [0.0, 1.0, 0.0]}, "atoms_A": [["Al", 1.638, 2.078, 7.451], ["Ir", 0.141, -0.045, 7.637], ["Al", 1.638, -0.02, 9.632], ["Ir", 0.141, 2.094, 9.722], ["Al", 1.638, 2.11, 11.814], ["Ir", 0.141, -0.005, 11.774], ["Al", 1.638, -0.012, 13.882], ["Ir", 0.141, 2.153, 13.883], ["Al", 1.638, 2.454, 16.437], ["Ir", 0.141, 0.22, 15.862], ["N", 0.141, 1.702, 17.167]]}, "notes_on_the_results": {"doubts": ["In r²SCAN the cover is unstable to its molecules at this coverage."]}, "run_times": ["r²SCAN relaxation of a bulk crystal, in VASP, 2 runs (2 atoms): 14 to 30 s each on 16 vCPUs (AMD EPYC, Intel Xeon).", "r²SCAN bands of a bulk crystal, in VASP (2 atoms): 259 s on 16 vCPUs (AMD EPYC).", "PBEsol relaxation of a bulk crystal, in VASP, 2 runs (2 atoms): 6 to 9 s each on 16 vCPUs (AMD EPYC, Intel Xeon).", "PBEsol bands of a bulk crystal, in VASP (2 atoms): 107 s on 16 vCPUs (AMD EPYC).", "RPBE relaxation of a bulk crystal, in VASP, 2 runs (2 atoms): 5 to 11 s each on 16 vCPUs (Intel Xeon).", "RPBE bands of a bulk crystal, in VASP (2 atoms): 81 s on 16 vCPUs (AMD EPYC).", "PBEsol bands with spin–orbit coupling of a bulk crystal, in VASP (2 atoms): 202 s on 16 vCPUs (Intel Xeon).", "PBEsol relaxation of a film, in VASP, 9 runs (10 to 11 atoms): 49 to 1,447 s each on 16 vCPUs (AMD EPYC, Intel Xeon).", "r²SCAN relaxation of a film, in VASP, 2 runs (10 to 11 atoms): 339 to 764 s each on 16 vCPUs (AMD EPYC).", "r²SCAN single point of a film, in VASP, 5 runs (10 to 11 atoms): 181 to 554 s each on 16 vCPUs (AMD EPYC, Intel Xeon).", "r²SCAN bands of a film, in VASP, 2 runs (10 to 11 atoms): 1,462 to 2,448 s each on 16 vCPUs (AMD EPYC).", "r²SCAN single point of a bulk crystal, in VASP (2 atoms): 103 s on 16 vCPUs (AMD EPYC).", "PBEsol bands of a film, in VASP, 2 runs (10 to 11 atoms): 1,262 to 1,521 s each on 16 vCPUs (Intel Xeon).", "PBEsol single point of a bulk crystal, in VASP (2 atoms): 40 s on 16 vCPUs (AMD EPYC).", "RPBE bands of a film, in VASP, 2 runs (10 to 11 atoms): 347 to 768 s each on 16 vCPUs (AMD EPYC, Intel Xeon).", "RPBE single point of a bulk crystal, in VASP (2 atoms): 69 s on 16 vCPUs (AMD EPYC).", "PBEsol bands with spin–orbit coupling of a film, in VASP, 2 runs (10 to 11 atoms): 873 to 3,490 s each on 16 vCPUs (AMD EPYC).", "r²SCAN relaxation of a molecule, in VASP, 2 runs (2 atoms): 21 to 35 s each on 16 vCPUs (AMD EPYC).", "r²SCAN single point of a molecule, in VASP (2 atoms): 20 s on 16 vCPUs (AMD EPYC).", "PBEsol single point of a film, in VASP (10 atoms): 114 s on 16 vCPUs (AMD EPYC).", "PBEsol relaxation of a molecule, in VASP, 2 runs (2 atoms): 8 to 25 s each on 16 vCPUs (AMD EPYC, Intel Xeon).", "PBEsol single point of a molecule, in VASP (2 atoms): 11 s on 16 vCPUs (AMD EPYC).", "RPBE single point of a film, in VASP (10 atoms): 101 s on 16 vCPUs (Intel Xeon).", "RPBE relaxation of a molecule, in VASP, 2 runs (2 atoms): 7 to 18 s each on 16 vCPUs (AMD EPYC, Intel Xeon).", "RPBE single point of a molecule, in VASP (2 atoms): 19 s on 16 vCPUs (AMD EPYC)."]}